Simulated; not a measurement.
{"formula": "AlRuF6", "space_group": "R-3", "property": "Mössbauer parameters", "of": {"nucleus": "99Ru"}, "method": {"name": "r²SCAN", "program": "dft", "known_error": "In our tests its isomer shifts missed 11 measured ones by 0.06 mm/s on average, of a range of 1.9."}, "notes": ["The parameters are for atoms at rest. Velocities are for the γ ray of 89.4 keV. The coupling is eQVzz, for the excited level's tabulated quadrupole moment Q of +231 mb (Stone, IAEA, INDC(NDS)-0833, 2021).", "The hyperfine field rests on the calculated magnetic order, leaves out its orbital and dipolar parts, which can be as large, and isn't given as a value. In our tests on two oxides, with parallel spins, it was 0.9 and 2.9 times the measured one.", "The isomer shift is against Ru metal, from the density at the nucleus by a straight line that is fitted to the measured shifts of 11 sites. Four of those are complex ions, which we calculated in salts of our own choice. We haven't compared this nucleus's calculated couplings with measured ones.", "The gradients are those of the magnetic state, whose order, uneven filling of the orbitals or slight distortion can give a site a gradient or an asymmetry that the structure's symmetry forbids.", "The gradient at Ru depends on how its open d shell is filled, which spin–orbit coupling, left out here, can change. In our tests on four salts of Fe with nearly degenerate d orbitals, the splittings were mostly 1.6 to 3 times too large.", "The remaining notes are on the crystal's structure and ground state.", "r²SCAN can choose the wrong magnetic order, or give one to a crystal that really has none."], "caution": "The crystal's structure or ground state is in some doubt; see the notes after the results.", "structure": {"cell": {"a": 4.91, "c": 13.132}, "sites": [["Al", "3a", 0, 0, 0], ["Ru", "3b", 0, 0, 0.5], ["F", "18f", 0.0201, 0.3787, 0.7456]], "relaxed_in": "r²SCAN", "starting_structure": "a calculated one from the Alexandria database"}, "values": {"sites": {"Ru": {"isomer_shift_mm_per_s": -0.8, "quadrupole_coupling_mm_per_s": 1.57, "Vzz_1e21_V_per_m2": 20.3, "asymmetry": 0, "Vzz_axis": "along c", "contact_hyperfine_field_T": null}}}, "ground_state": {"method": "r²SCAN", "program": "dft", "energy_above_hull_meV_per_atom": 43, "magnetic_order": "ferromagnetic", "kind_of_order_is_decided_in_this_method": false}, "notes_on_the_results": {"notes": ["At Ru the calculation gives a contact hyperfine field of −25.4 T, counted as positive along the crystal's net spin moment.", "By Löwdin's projections, Ru's d orbitals hold 6.17 electrons, and dxy + dx²−y² − (dxz + dyz)/2 − dz² is +0.58, with z along the axis of Vzz. These counts move charge from anions to cations, so they compare only between sites with like neighbours, and to about 0.03 electron. A positive imbalance makes Vzz more positive, but uneven p orbitals, which aren't counted, often outweigh it.", "The remaining notes are on the crystal's structure and ground state.", "The magnetic order is undecided, since the lowest states are too close to rank with confidence.", "Without a U, the gap in r²SCAN of a compound with moments on an open d shell can be several times too narrow.", "The ground state leaves out spin–orbit coupling, which is strong on Ru, and can change or remove the moments, and with them the order and any gap."]}, "run_times": {"this_property": ["r²SCAN single point with electric field gradients (8 atoms, 8×8×8 k-mesh, spin-polarised): 29 s on 4 vCPUs (AMD EPYC).", "r²SCAN single point (8 atoms, 8×8×8 k-mesh, spin-polarised): 26 s on 4 vCPUs (AMD EPYC).", "Together these used 3.7 vCPU-minutes."]}}